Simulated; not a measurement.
{"reaction": "[Co(H₂O)₆]²⁺ + C₃H₂O₄²⁻ ⇌ [Co(C₃H₂O₄)(H₂O)₄] + 2 H₂O", "what": "Binding of C₃H₂O₄²⁻, to give Co(II) with 1 × malonate, at a net charge of 0", "ligand": {"name": "malonate", "as_a_neutral_molecule": "C₃H₄O₄", "SMILES_without_its_movable_protons,_and_with_its_donors_numbered": "[O-:1]C(=[O:2])CC([O-:3])=[O:4]"}, "about": "An equilibrium in water at 25 °C and infinite dilution, of the sort that decides what wet etches, cleans and polishes dissolve and keep in solution. A complex here has one central atom, and is given in its lowest form found, with whatever number of bound waters that has. Ions and ligands are crossed to fill series, so many of these species would really precipitate, polymerise or react further, or form too slowly to be seen, and none of that is considered.", "series": ["Binding of C₃H₂O₄²⁻, to give M(II) with 1 × malonate, at a net charge of 0", "Binding of L, with a charge of −2, to give Co(II) with 1 × L, at a net charge of 0", "Binding of C₃H₂O₄²⁻, to give Co(II) with n × malonate, at a net charge of +2 − 2n"], "method": {"solvent": "There are two models of the water, both inside a continuum. The fuller one gives each solute 12 explicit outer waters, beyond any that are bound to its centre. The other has no outer waters. The continuum has no hydrogen bonds, and hydrates small or highly charged ions too weakly, so without outer waters a reaction that neutralises charge is often too favourable by many powers of ten.", "structures": "The learned potential OrbMol-v2, with a cheap continuum and corrections from DFT, searched the number of bound waters, the donors, the protons' places, the shape and the conformation. The lowest forms were then relaxed in B3LYP-D4 by PySCF, in C-PCM water with SMD's radii, with def2-SVP on H to F, def2-TZVP on heavier atoms (less the main groups' f functions), and diffuse functions on N, chalcogens and halogens. They were ranked by their free energy in ωB97M-V, the main method, less 8 kJ/mol for each bound water, which is our estimate of its gain from outer waters. The lowest was given outer waters, as were any close second and any likely form with one or two more bound waters, which may last only among outer ones. The lowest of those was then taken, by that method and the potential's vibrations, or by DFT's own where those were in doubt. It's used in every method. The model with no outer waters uses the form from which that cluster was begun, which needn't be its own lowest. Except under its clusters, a species is described below as it is with no outer waters.", "outer_waters": "The learned potential searched about 250 arrangements of the outer waters on that form, and B3LYP-D4 relaxed the whole of the likeliest cluster in which the solute keeps its protons and ligands. Its vibrations are from one-sided differences of DFT's forces, less the potential's estimate of their anharmonic error. A solute X has the chemical potential of X(H₂O)₁₂, less that of (H₂O)₁₂ at a twelfth of the liquid's concentration. One minimum so stands for the liquid's many arrangements. Bound waters may come off as it relaxes, which leaves more than 12 outer ones, and those further ones are subtracted at water's own chemical potential. The solute's conformation isn't searched again among the waters, so it may keep an inner hydrogen bond that they would really open. A free ligand, or an ion with only water's ligands, usually has the mean of two or three independent searches. Any CCSD(T) value with outer waters is ωB97M-V's, plus what CCSD(T) changes in the reaction without them, in which each proton is for this counted as H₃O⁺ less H₂O. There is none if a species has another form among the waters.", "free_energies": "All methods share the terms for nuclear motion: a rigid rotor with B3LYP-D4's unscaled harmonic vibrations, from differences of its forces, with Grimme's free-rotor entropy for modes under about 100 cm⁻¹. Small imaginary wavenumbers, which waters' nearly free turns often give, count as real. The terms include the spin's multiplicity and the symmetry number, which for a complex and its clusters is that of its donors on the nearest ideal polyhedron, halved if it's chiral and its ligand isn't. A linear complex has the whole molecule's, if that is larger. Other forms, conformers and orbital degeneracy aren't counted. Solutes are at 1 mol/L, and water is the pure liquid.", "energies": "Final energies are single points by PySCF, in the def2-TZVPD basis with density fitting, in SMD's continuum of water at 25 °C, with SMD18's radii for Br and I and at least 2 Å for each metal. Elements past Kr have def2's scalar-relativistic core potentials, and there is no other relativity, no spin–orbit coupling and no counterpoise correction. The second continuum is C-PCM, with 1.2 times the van der Waals radii (1.32 Å for H, and at least 2.4 Å for metals) and no surface tensions. The values in a vacuum are on the same structures. There most ions with two or more negative charges don't bind their last electrons, which only the basis holds in. Open shells are unrestricted. Several fillings of the centre's open shell were tried where its levels lie close.", "water": "With outer waters, a water molecule's chemical potential is the step from (H₂O)₁₂ to (H₂O)₁₃, by the means of about 16 searches of each. Without them, it's that of one molecule in the continuum, at 55.34 mol/L.", "properties": "Charges, spins and Wiberg's bond orders are of ωB97M-V's orbitals in SMD, in intrinsic atomic orbitals that are built on the free atoms' Hartree–Fock orbitals. The frontier levels are that calculation's too, where the lowest empty one is often a diffuse state, and the dipole is about the centre of mass.", "tests": "Of 464 species that were searched again with twice the starts, 13 came out over 14 kJ/mol lower with outer waters, which is 2.5 powers of ten in a constant, and 13 as much higher. The largest fall was 25 kJ/mol. Of 925 searches of outer waters on ions that had several, 1 ended over 25 kJ/mol above their middle one, or the lower of two. Such a stray is left out, but wouldn't be noticed in a complex with a ligand, which nearly always has only one. In 189 reactions with no outer waters, ωB97M-V/def2-QZVPPD was 2.9 kJ/mol from the main method on average (4.2% of their free energies' mean size). In 189 reactions with no outer waters, ωB97M-V by Psi4 was 0.9 kJ/mol from the main method on average (1.3% of their free energies' mean size).", "runs": "The runs below include those on rival forms, whose warnings needn't apply to the forms that are used."}, "results": [{"model": "with 12 outer waters", "equation": "[Co(H₂O)₆]²⁺ + C₃H₂O₄²⁻ ⇌ [Co(C₃H₂O₄)(H₂O)₄] + 2 H₂O", "known_error": "Against 553 binding constants that were measured, or follow from measured constants, ωB97M-V's values with 12 outer waters were 2.5 powers of ten off on average (50% of their mean size), with a mean error of +1.8. The other methods' average misses were: PBE0-D3(BJ) 3.3, r²SCAN-D4 2.9, CCSD(T) 2.5 (on 131). Between like-charged cases that differ only in the ion or the ligand, the 2741 changes were off by 67% of their measured mean size, and 92% of the 1754 of a power of ten or more had the right sign. Within one oxidation state, the 2708 changes were off by 67% of their measured mean size, and 92% of the 1736 of a power of ten or more had the right sign. The check of ωB97M-V, whose marks were 2 powers of ten, 50% and 85%, was missed. For the 172 with a ligand that we class, like this one, as binding by two donors, the mean error was +2.3, with a standard deviation of 1.8. For the 77 with this case's charges, the mean error was +2.1, with a standard deviation of 2.1. For the 52 with this ion, the mean error was +2.8, with a standard deviation of 2.4. For the 6 with this ligand, the mean error was +1.2, with a standard deviation of 2.1.", "scatter": "Independent searches of one solute's outer waters scatter by about 6 kJ/mol, which here is a standard deviation of about 1.3 in the value.", "log₁₀ K of binding": {"ωB97M-V": 5.0, "PBE0-D3(BJ)": 6.7, "r²SCAN-D4": 6.3}, "agreement": "The 3 methods agree in sign, and span 1.7, or 34% of ωB97M-V's value. They share the structures and the model of the water, whose errors aren't in that spread."}, {"model": "with no outer waters", "equation": "[Co(H₂O)₆]²⁺ + C₃H₂O₄²⁻ ⇌ [Co(C₃H₂O₄)(H₂O)₄] + 2 H₂O", "known_error": "Against 553 binding constants that were measured, or follow from measured constants, ωB97M-V's values with no outer waters were 9.3 powers of ten off on average (185% of their mean size), with a mean error of +9.3. The other methods' average misses were: PBE0-D3(BJ) 10.0, r²SCAN-D4 10.1, LC-ωPBE-D3(BJ) 10.4, CCSD(T) 9.1 (on 188). Between like-charged cases that differ only in the ion or the ligand, the 2741 changes were off by 121% of their measured mean size, and 93% of the 1754 of a power of ten or more had the right sign. Within one oxidation state, the 2708 changes were off by 120% of their measured mean size, and 93% of the 1736 of a power of ten or more had the right sign. The check of ωB97M-V, whose marks were 2 powers of ten, 50% and 85%, was missed. For the 172 with a ligand that we class, like this one, as binding by two donors, the mean error was +9.8, with a standard deviation of 4.6. For the 77 with this case's charges, the mean error was +10.2, with a standard deviation of 3.4. For the 52 with this ion, the mean error was +7.8, with a standard deviation of 5.1. For the 6 with this ligand, the mean error was +11.8, with a standard deviation of 3.9.", "log₁₀ K of binding": {"ωB97M-V": 12.8, "PBE0-D3(BJ)": 13.0, "r²SCAN-D4": 13.6, "LC-ωPBE-D3(BJ)": 13.2}, "agreement": "The 4 methods agree in sign, and span 0.8, or 6% of ωB97M-V's value. They share the structures and the model of the water, whose errors aren't in that spread.", "in_another_continuum": {"ωB97M-V in C-PCM": 18.8}}], "free_energy's_parts_kJ_per_mol": {"ωB97M-V energy in a vacuum": -1511.2, "ωB97M-V SMD solvation": 1443.6, "B3LYP-D4 nuclear motion, with spin and symmetry": -5.3, "total with no outer waters": -72.9, "ωB97M-V change to the model with outer waters": 44.4, "total with 12 outer waters": -28.5}, "species": [{"species": "[Co(H₂O)₆]²⁺", "spin": "quartet", "spins_tried": ["quartet"], "ωB97M-V_⟨S²⟩": 3.754, "coordination_number": 6, "shape": "octahedral", "bonds_to_the_centre": [{"donor": "H₂O", "B3LYP-D4_lengths_Å": [2.112, 2.113, 2.113, 2.126, 2.126, 2.126], "ωB97M-V_bond_orders": [0.16, 0.16, 0.16, 0.16, 0.16, 0.16]}], "ωB97M-V_charges_e": {"Co": 1.44, "H₂O, on average": 0.09}, "ωB97M-V_spin_on_the_centre": 2.8, "most_positive_proton": {"on": "O", "ωB97M-V_charge_e": 0.436, "B3LYP-D4_bond_length_Å": 0.971}, "ωB97M-V_levels_eV": {"highest filled": -10.672, "lowest empty": 0.311}, "ωB97M-V_dipole_D": 8.37, "ωB97M-V_SMD_solvation_energy_kJ_per_mol": -928.8, "B3LYP-D4_zero_point_energy_kJ_per_mol": 384.8, "B3LYP-D4_symmetric_stretch_of_the_bonds_to_the_centre_cm⁻¹": 346, "symmetry_number": 24, "searched": {"relaxations by the learned potential": 396, "constitutions ranked by DFT": 13, "forms that DFT began to relax": 12}, "other_forms": [{"form": "[Co(H₂O)₅]²⁺", "spin": "quartet", "shape": "trigonal bipyramidal", "donors": {"H₂O": 5}, "free_energy_above_it_with_no_outer_waters_kJ_per_mol": {"ωB97M-V": 27.5, "PBE0-D3(BJ)": 23.6, "r²SCAN-D4": 29.8, "LC-ωPBE-D3(BJ)": 21.7}}], "its_clusters_with_outer_waters": [{"hydrogen_bonds_given_to_the_outer_waters": 12, "hydrogen_bonds_taken_from_them": 6, "ωB97M-V_charge_on_them_e": 0.52, "B3LYP-D4_bonds_to_the_centre_Å": {"H₂O": [2.138, 2.142, 2.143, 2.153, 2.156, 2.156]}, "ωB97M-V_chemical_potential_less_that_with_no_outer_waters_kJ_per_mol": -12.3}, {"hydrogen_bonds_given_to_the_outer_waters": 12, "hydrogen_bonds_taken_from_them": 3, "ωB97M-V_charge_on_them_e": 0.63, "B3LYP-D4_bonds_to_the_centre_Å": {"H₂O": [2.072, 2.134, 2.137, 2.148, 2.15, 2.172]}, "ωB97M-V_chemical_potential_less_that_with_no_outer_waters_kJ_per_mol": -23.4}, {"hydrogen_bonds_given_to_the_outer_waters": 12, "hydrogen_bonds_taken_from_them": 4, "ωB97M-V_charge_on_them_e": 0.59, "B3LYP-D4_bonds_to_the_centre_Å": {"H₂O": [2.073, 2.13, 2.151, 2.156, 2.162, 2.167]}, "ωB97M-V_chemical_potential_less_that_with_no_outer_waters_kJ_per_mol": -14.9}]}, {"species": "C₃H₂O₄²⁻", "spin": "singlet", "ωB97M-V_most_negative_donor's_charge_e": -0.79, "ωB97M-V_levels_eV": {"highest filled": -9.178, "lowest empty": 1.145}, "ωB97M-V_dipole_D": 4.65, "ωB97M-V_SMD_solvation_energy_kJ_per_mol": -908.0, "B3LYP-D4_zero_point_energy_kJ_per_mol": 134.9, "symmetry_number": 1, "searched": {"relaxations by the learned potential": 176, "constitutions ranked by DFT": 1, "forms that DFT began to relax": 2}, "its_clusters_with_outer_waters": [{"hydrogen_bonds_given_to_the_outer_waters": 0, "hydrogen_bonds_taken_from_them": 9, "ωB97M-V_charge_on_them_e": -0.65, "ωB97M-V_chemical_potential_less_that_with_no_outer_waters_kJ_per_mol": -29.5}, {"hydrogen_bonds_given_to_the_outer_waters": 0, "hydrogen_bonds_taken_from_them": 9, "ωB97M-V_charge_on_them_e": -0.65, "ωB97M-V_chemical_potential_less_that_with_no_outer_waters_kJ_per_mol": -34.2}, {"hydrogen_bonds_given_to_the_outer_waters": 0, "hydrogen_bonds_taken_from_them": 9, "ωB97M-V_charge_on_them_e": -0.63, "ωB97M-V_chemical_potential_less_that_with_no_outer_waters_kJ_per_mol": -34.3}]}, {"species": "[Co(C₃H₂O₄)(H₂O)₄]", "spin": "quartet", "spins_tried": ["quartet"], "ωB97M-V_⟨S²⟩": 3.755, "coordination_number": 6, "shape": "octahedral", "opposite_each_other": ["H₂O and H₂O", "H₂O and carboxyl O of C₃H₂O₄", "H₂O and carboxyl O of C₃H₂O₄"], "bonds_to_the_centre": [{"donor": "carboxyl O of C₃H₂O₄", "B3LYP-D4_lengths_Å": [2.044, 2.046], "ωB97M-V_bond_orders": [0.21, 0.2]}, {"donor": "H₂O", "B3LYP-D4_lengths_Å": [2.146, 2.149, 2.159, 2.174], "ωB97M-V_bond_orders": [0.14, 0.14, 0.14, 0.14]}], "ωB97M-V_charges_e": {"Co": 1.42, "C₃H₂O₄": -1.74, "H₂O, on average": 0.08}, "ωB97M-V_spin_on_the_centre": 2.79, "most_positive_proton": {"on": "O", "ωB97M-V_charge_e": 0.432, "B3LYP-D4_bond_length_Å": 0.971}, "ωB97M-V_levels_eV": {"highest filled": -9.515, "lowest empty": 0.528}, "ωB97M-V_dipole_D": 25.0, "ωB97M-V_SMD_solvation_energy_kJ_per_mol": -331.6, "B3LYP-D4_zero_point_energy_kJ_per_mol": 399.6, "symmetry_number": 2, "searched": {"relaxations by the learned potential": 880, "constitutions ranked by DFT": 110, "forms that DFT began to relax": 21}, "other_forms": [{"form": "[Co(C₃H₂O₄)(H₂O)₅]", "spin": "quartet", "shape": "octahedral", "donors": {"carboxyl O of C₃H₂O₄": 1, "H₂O": 5}, "free_energy_above_it_with_no_outer_waters_kJ_per_mol": {"ωB97M-V": 20.3, "PBE0-D3(BJ)": 20.6, "r²SCAN-D4": 16.9, "LC-ωPBE-D3(BJ)": 25.8}}, {"form": "[Co(C₃H₂O₄)(H₂O)₃]", "spin": "quartet", "shape": "trigonal bipyramidal", "donors": {"carboxyl O of C₃H₂O₄": 2, "H₂O": 3}, "free_energy_above_it_with_no_outer_waters_kJ_per_mol": {"ωB97M-V": 9.9, "PBE0-D3(BJ)": 5.1, "r²SCAN-D4": 9.9, "LC-ωPBE-D3(BJ)": 4.0}}], "B3LYP-D4_harmonic_wavenumbers_cm⁻¹": "31 55 58 73 92 102 112 121 124 132 138 145 164 172 209 218 235 264 290 303 317 320 372 399 406 414 424 462 524 543 556 581 601 656 716 822 949 968 976 1159 1288 1354 1421 1439 1580 1582 1585 1586 1603 1607 3063 3156 3754 3755 3756 3756 3830 3830 3830 3832", "B3LYP-D4_atoms_Å": "Co 0.000 0.000 0.000; O 1.898 0.627 0.437; C 2.465 0.607 1.584; O 3.686 0.809 1.746; C 1.591 0.364 2.818; C 0.692 -0.874 2.777; O -0.044 -1.061 1.746; O 0.688 -1.638 3.763; H 0.920 1.236 2.909; H 2.221 0.329 3.713; O 0.105 0.949 -1.925; O -0.848 1.808 0.820; O -2.003 -0.617 -0.460; O 0.680 -1.828 -0.960; H 0.910 -1.725 -1.898; H -1.317 2.366 0.178; H -0.660 0.809 -2.506; H -2.429 -0.176 -1.212; H 1.470 -2.212 -0.546; H -2.099 -1.568 -0.632; H 0.240 1.910 -1.905; H -0.201 2.394 1.244", "forms_compared_with_outer_waters": {"about": "Each is from its own search, and as DFT left it. Their free energies are by ωB97M-V and the learned potential's vibrations, and are unsure by about 10 kJ/mol. ", "forms": [{"form": "[Co(C₃H₂O₄)(H₂O)₄]", "spin": "quartet", "shape": "octahedral", "donors": {"carboxyl O of C₃H₂O₄": 2, "H₂O": 4}, "free_energy_kJ_per_mol": 0}, {"form": "[Co(C₃H₂O₄)(H₂O)₅]", "spin": "quartet", "shape": "octahedral", "donors": {"carboxyl O of C₃H₂O₄": 1, "H₂O": 5}, "free_energy_kJ_per_mol": 6}]}, "its_clusters_with_outer_waters": [{"hydrogen_bonds_given_to_the_outer_waters": 8, "hydrogen_bonds_taken_from_them": 7, "ωB97M-V_charge_on_them_e": 0.05, "B3LYP-D4_bonds_to_the_centre_Å": {"carboxyl O of C₃H₂O₄": [2.078, 2.104], "H₂O": [2.118, 2.155, 2.175, 2.196]}, "ωB97M-V_chemical_potential_less_that_with_no_outer_waters_kJ_per_mol": -23.2}], "the_first_cluster's_B3LYP-D4_atoms_Å": "Co 0.000 0.000 0.000; O 2.038 0.338 0.230; C 2.707 0.269 1.316; O 3.936 0.479 1.381; C 1.964 -0.048 2.611; C 1.014 -1.237 2.575; O 0.081 -1.253 1.688; O 1.150 -2.135 3.428; H 1.350 0.839 2.839; H 2.687 -0.186 3.420; O 0.057 1.228 -1.819; O -0.490 1.675 1.200; O -2.100 -0.293 -0.385; O 0.316 -1.683 -1.341; H 1.202 -1.755 -1.788; H -1.297 1.529 1.757; H -0.467 0.766 -2.509; H -2.211 -0.334 -1.355; H 0.138 -2.538 -0.895; H -2.506 -1.137 -0.063; H 0.990 1.257 -2.152; H -0.674 2.465 0.639; O 2.682 -1.707 -2.647; H 2.570 -1.976 -3.571; H 2.800 -0.725 -2.671; O 4.750 2.797 -2.498; H 5.187 2.423 -1.689; H 5.363 2.611 -3.225; O -2.667 1.187 2.767; H -2.698 0.199 2.816; H -3.482 1.441 2.309; O -1.498 -0.631 -3.126; H -1.704 -0.972 -4.008; H -0.869 -1.263 -2.712; O 2.700 0.985 -2.277; H 3.406 1.655 -2.440; H 2.688 0.821 -1.300; O 5.760 1.633 -0.262; H 5.042 1.215 0.281; H 6.228 2.221 0.349; O -0.586 -3.609 0.420; H -0.507 -4.441 0.946; H -0.336 -2.884 1.038; O -0.515 -5.728 2.176; H -0.739 -5.091 2.904; H -1.288 -6.308 2.101; O -0.955 -3.773 4.033; H -1.692 -3.201 3.740; H -0.163 -3.220 3.814; O -3.125 -2.697 0.395; H -2.264 -3.188 0.322; H -3.752 -3.137 -0.197; O -2.443 -1.559 2.843; H -2.952 -1.966 2.114; H -1.542 -1.474 2.456; O -0.776 3.610 -0.733; H -0.531 2.843 -1.302; H -1.690 3.823 -0.975"}], "run_times": ["a search by a learned potential (OrbMol-v2, with a cheap continuum), with single points by B3LYP-D4 in C-PCM water in PySCF, 4 runs (3 to 22 atoms): 18 to 286 s each on 8 vCPUs (AMD EPYC).", "relaxation of the likeliest forms by B3LYP-D4 in C-PCM water, in PySCF, 3 runs (16 to 22 atoms): 258 to 1,046 s each on 8 vCPUs (AMD EPYC, Intel Xeon).", "a search by a learned potential (OrbMol-v2, with a cheap continuum), with single points and forces by B3LYP-D4 in C-PCM water in PySCF (22 atoms): 264 s on 8 vCPUs (AMD EPYC).", "relaxation of the likeliest forms by B3LYP-D4 in C-PCM water, in PySCF, 2 runs (3 to 9 atoms): 17 to 71 s each on 4 vCPUs (AMD EPYC).", "vibrations by B3LYP-D4 in C-PCM water, in PySCF, 2 runs (3 to 9 atoms): 5 to 139 s each on 4 vCPUs (AMD EPYC).", "def2-TZVPD single points in PySCF, in four functionals in SMD water, and in ωB97M-V also in C-PCM and a vacuum, 10 runs (3 to 22 atoms): 11 to 1,211 s each on 4 vCPUs (AMD EPYC, Intel Xeon).", "vibrations by B3LYP-D4 in C-PCM water, in PySCF, 5 runs (16 to 25 atoms): 251 to 1,135 s each on 16 vCPUs (AMD EPYC, Intel Xeon).", "a search of outer waters by a learned potential (OrbMol-v2, with a cheap continuum), 8 runs (45 to 61 atoms): 671 to 1,077 s each on 32 vCPUs (AMD EPYC, Intel Xeon).", "relaxation with outer waters by B3LYP-D4 in C-PCM water, in PySCF, 6 runs (45 to 55 atoms): 764 to 1,806 s each on 16 vCPUs (AMD EPYC, Intel Xeon).", "vibrations with outer waters by B3LYP-D4 in C-PCM water, in PySCF, 16 runs (45 to 58 atoms): 1,426 to 4,029 s each on 32 vCPUs (AMD EPYC, Intel Xeon).", "def2-TZVPD single points in PySCF, in three functionals in SMD water, 6 runs (45 to 55 atoms): 601 to 1,709 s each on 16 vCPUs (AMD EPYC).", "a search by a learned potential (OrbMol-v2, with a cheap continuum), with single points by B3LYP-D4 in C-PCM water in PySCF, 2 runs (25 atoms): 732 to 2,101 s each on 16 vCPUs (AMD EPYC, Intel Xeon).", "relaxation of the likeliest forms by B3LYP-D4 in C-PCM water, in PySCF, 3 runs (25 atoms): 1,834 to 1,993 s each on 16 vCPUs (AMD EPYC, Intel Xeon).", "a search by a learned potential (OrbMol-v2, with a cheap continuum), with single points and forces by B3LYP-D4 in C-PCM water in PySCF, 2 runs (25 atoms): 989 to 1,262 s each on 16 vCPUs (Intel Xeon).", "def2-TZVPD single points in PySCF, in four functionals in SMD water, and in ωB97M-V also in C-PCM and a vacuum, 3 runs (25 atoms): 757 to 1,032 s each on 8 vCPUs (AMD EPYC, Intel Xeon).", "relaxation with outer waters by B3LYP-D4 in C-PCM water, in PySCF, 2 runs (58 to 61 atoms): 2,419 to 4,079 s each on 32 vCPUs (AMD EPYC, Intel Xeon).", "def2-TZVPD single points in PySCF, in three functionals in SMD water, 2 runs (58 to 61 atoms): 847 to 1,693 s each on 32 vCPUs (AMD EPYC, Intel Xeon)."]}